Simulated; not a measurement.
{"formula": "Cd2Fe2O7", "space_group": "Fd-3m", "property": "relaxed structure and formation energy", "method": {"name": "r²SCAN+U (U = 2.5 eV on Fe)", "program": "dft", "known_error": "On oxides and halides with a U in our tests, it missed measured formation enthalpies by 0.03 eV per atom and volumes by 1% on average. Its competing phases and elements may have used any of our builds. Put on one zero, their energies agreed within 0.13 meV per atom in nine of ten, but about one magnetic run in fifty ended in another state."}, "notes": ["A learned potential took the relaxation's first steps, and DFT finished it. No distortion of lower symmetry was looked for, except any that an order of spins or orbitals brings, so the crystal may be unstable against one.", "The hull is built from a list of measured and predicted phases of these elements, in the same method. Most of those were relaxed by a learned potential and then loosely by DFT, which in a few left the potential's cell as it was.", "The energies of the metals with a U, and of O₂, F₂ and Cl₂, each have a shift that is fitted to measured formation enthalpies.", "A label such as O1 counts that element's sites, in the structure's order.", "The formation energy is relative to hcp Cd, Fe's fitted energy and O₂'s fitted energy.", "Our list of phases has no other structure of this formula, so none was compared.", "In our tests on oxides, the gap in r²SCAN with a U missed measured ones by 0.5 eV on average, and was about as often too wide as too narrow.", "r²SCAN+U can choose the wrong magnetic order, or give one to a crystal that really has none."], "caution": "Some of these results are doubtful; see the notes after them.", "values": {"formation_energy_eV_per_atom": -1.132, "energy_above_hull_meV_per_atom": 126, "band_gap_eV": 0.17, "gap_is_direct": false, "least_direct_gap_eV": 0.2, "density_g_per_cm3": 6.25, "volume_Å3_per_atom": 10.83, "magnetic_order": "ferromagnetic", "kind_of_order_is_decided_in_this_method": true, "net_moment_μB_per_formula_unit": 6.0, "dimensions_of_bonding": 3, "is_polar": false, "nearest_neighbours_Å": {"Fe–O": 1.87, "Cd–O": 2.13}, "neighbours": {"Cd": "8 O (2 at 2.13 and 6 at 2.49 Å, the nearest two 180° apart)", "Fe": "6 O at 1.87 Å [FeO₆ octahedron]", "O1": "4 Cd at 2.13 Å", "O2": "2 Fe at 1.87 Å (138° apart) and 2 Cd at 2.49 Å"}, "shortest_distances_of_other_pairs_Å": {"Cd–Cd": 3.48, "Cd–Fe": 3.48, "Fe–Fe": 3.48}, "lowest_mixture_of_other_formulas": [{"formula": "Fe2O3", "space_group": "R-3c", "share_of_atoms": 0.455, "formation_energy_eV_per_atom": -1.703, "structure_is_from": "the Materials Project"}, {"formula": "CdO", "space_group": "Fm-3m", "share_of_atoms": 0.364, "formation_energy_eV_per_atom": -1.331, "structure_is_from": "the Materials Project"}, {"formula": "O2", "share_of_atoms": 0.182}], "energy_above_that_mixture_meV_per_atom": 126}, "structure": {"origin_choice": 2, "cell": {"a": 9.84}, "sites": [["Cd", "16c", 0, 0, 0], ["Fe", "16d", 0.5, 0.5, 0.5], ["O", "8a", 0.125, 0.125, 0.125], ["O", "48f", 0.4315, 0.125, 0.125]], "relaxed_in": "r²SCAN+U (U = 2.5 eV on Fe)", "before_relaxation": {"source": "a guess, made by putting other elements into another crystal's structure, and relaxing or resizing it with learned potentials", "space_group": "Fd-3m", "origin_choice": 2, "cell": {"a": 9.798}, "sites": [["Cd", "16c", 0, 0, 0], ["Fe", "16d", 0.5, 0.5, 0.5], ["O", "8a", 0.125, 0.125, 0.125], ["O", "48f", 0.432, 0.125, 0.125]]}}, "notes_on_the_results": {"notes": ["Through its 8 O, Cd shares edges with 6 Cd and 6 Fe. Through its 6 O, Fe shares edges with 6 Cd, and corners with 6 Fe (Fe–O–Fe 138°).", "The relaxed crystal is itself among the listed phases, one built by analogy with a form of Cd₂Ru₂O₇.", "Occupations of the d shells' natural orbitals, out of 1 for each spin, with U = 2.5 eV on Fe: Fe, majority 0.99 × 3, 0.73 × 2 and minority 0.38 × 2, 0.23 × 2, 0.17.", "The electrons with a U may settle in several states, and this is the lowest that a search found in this cell.", "The band gap is indirect, from L to a point near k = (0.67, 0, 0). Both edges of the gap belong to the majority spin. The least direct gap within one spin lies at L. Here k is in the reciprocal axes of the conventional cell."]}, "run_times": {"relaxation_and_ground_state": ["The learned potential PET-OMat, first guess at the structure, which DFT may not use (22 atoms): 8 s on 4 vCPUs (AMD EPYC).", "r²SCAN+U single point, 19 runs (22 atoms): from 9 s (4×4×4 k-mesh, light settings) to 61 s (4×4×4 k-mesh, spin-polarised) on 4 vCPUs (Intel Xeon), summing to 11 min.", "r²SCAN+U single point, 6 runs (44 atoms, spin-polarised): from 18 s (32 k-points, light settings) to 49 s (108 k-points) on 16 vCPUs (Intel Xeon), summing to 2.8 min.", "r²SCAN+U search for the lowest filling of the orbitals, 2 runs (22 atoms, spin-polarised, light settings): 19 s (2×2×2 k-mesh) and 20 s (16 k-points) on 4 vCPUs (Intel Xeon).", "r²SCAN+U relaxation, 3 runs (spin-polarised, 5 steps): from 11 s (22 atoms, 6×6×6 k-mesh) to 96 s (44 atoms, 96 k-points) on 16 vCPUs, summing to 3.0 min.", "r²SCAN+U single point with band energies, 2 runs (22 atoms, 6×6×6 k-mesh, spin-polarised): 18 s (bands at 30 k-points) and 19 s (bands at 9 k-points) on 16 vCPUs (Intel Xeon).", "Together these used 2.5 vCPU-hours."]}}